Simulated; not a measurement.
{"formula": "Sc2MgPd4Al", "space_group": "P4/mmm", "property": "optical response and colour of a metal", "method": {"name": "r²SCAN", "program": "dft", "known_error": "In our tests on 21 metals, its reflectance near 633 nm missed the measured one by 4 percentage points in the median, but by 19 to 28 in copper, TiN and AuAl₂, and in an earlier test by 38 in VN."}, "notes": ["The spectrum is that of independent particles, without local fields or spin–orbit coupling. The free electrons' damping isn't calculated, but taken as 0.1 eV. The transitions between bands are smeared by 0.1 eV, and their lifetimes, which would smooth peaks and dips, are left out.", "A reflectance is a flat surface's at normal incidence, and the colour is that of its mirror reflection in daylight. They and ε are means over polarisations. The film is free-standing and has that mean ε, and the sunlight is AM1.5G. The sphere is far smaller than the wavelength, and a value for a range is a mean over photon energy.", "The lowest plasmon is taken as the first energy at which ε₁ rises through zero with an ε₂ under 2, or under 5 if that zero is sharp. The strongest peak of energy loss can lie far higher. Over 8 eV ε₁ often grazes zero, so the plasmon can be many eV wide, and another zero could have counted. Its energy hasn't been tested against measurement."], "structure": {"cell": {"a": 4.531, "c": 6.386}, "sites": [["Sc", "1a", 0, 0, 0], ["Sc", "1d", 0.5, 0.5, 0.5], ["Mg", "1b", 0, 0, 0.5], ["Pd", "4i", 0, 0.5, 0.2416], ["Al", "1c", 0.5, 0.5, 0]], "relaxed_in": "r²SCAN", "starting_structure": "a calculated one from the Open Quantum Materials Database"}, "values": {"unscreened_plasma_energy_of_free_electrons_eV": 5.89, "least_unscreened_plasma_energy_over_polarisations_eV": 5.78, "polarisation_of_plasmon_and_onset": "none, as they are those of the mean ε", "lowest_plasmon_eV": 12.13, "interband_onset_eV": null, "reflectance_percent": {"450 nm": 34, "550 nm": 42, "633 nm": 49, "650 nm": 53}, "permittivity_at_633_nm": {"ε1": -3.2, "ε2": 6.4}, "interband_ε2": {"0.5 eV": 56, "0.75 eV": 40, "1 eV": 22, "1.25 eV": 10, "1.5 eV": 5.2, "2 eV": 6.5, "3 eV": 7.6, "5 eV": 8.5}, "plasmonic_quality_−ε1/ε2_at_633_nm": 0.49, "colour_CIELAB": {"L*": 71, "a*": 5, "b*": 10, "C*": 11}, "sunlight_absorbed_by_an_opaque_piece_percent": 34, "daylight_through_a_10_nm_film_percent": 50, "width_of_hyperbolic_range_eV": 0.0, "absorption_of_a_small_sphere_in_water_um2_per_um3": {"400 to 700 nm": 30, "700 to 1350 nm": 4.4}, "mean_interband_ε2_from_800_to_2500_nm": 24}, "ground_state": {"method": "r²SCAN", "program": "dft", "energy_above_hull_meV_per_atom": 3, "magnetic_order": "none"}, "notes_on_the_results": {"notes": ["The free electrons' plasma energy is 5.89 eV (5.9 across c and 5.8 along c). The mean ε₁ first rises through zero at 2.46 eV, but with an ε₂ of 7.0 that is too damped to count as a plasmon. The lowest zero that is sharp, or has little loss, is the plasmon at 12.13 eV.", "Up to 8 eV, the mean ε₂ of the transitions between bands has local peaks of 10 at 3.6 eV and 11 at 5.2 eV. It is already over 1 at 0.3 eV, the lowest energy that is looked at, so no onset is given. A clear window, in which it stays under 1 just above the plasmon, is looked for only where the plasmon lies under 5 eV.", "Between 0.5 and 5 eV, a small sphere of it in water absorbs with its most prominent peak at 1.88 eV, where its cross-section for each volume is 37 μm² per μm³ and ε is −4.8 + 5.0i for the polarisation that absorbs most. By 5 eV that cross-section has risen further, to 46. The sphere's plasmon needs ε₁ near −3.5 and a small ε₂.", "From 4.31 eV to 4.50 eV, ε₁ is negative for one polarisation and positive for another, and that is the widest of several such stretches. But to count as hyperbolic it has to be larger in size than ε₂ in both, and no such range is 0.05 eV wide. Within that stretch it comes nearest at 4.44 eV, where ε is −0.50 + 7.6i across c and 0.46 + 7.4i along c."]}, "run_times": {"this_property": ["r²SCAN single point with independent-particle optics (8 atoms, 490 k-points, 245-point k-mesh for the optics, 126 bands, k·p interpolation between the k-points): 53 s on 4 vCPUs (AMD EPYC)."]}}